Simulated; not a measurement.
{"formula": "ZrMoGe", "space_group": "Pnma", "property": "optical response and colour of a metal", "method": {"name": "r²SCAN", "program": "dft", "known_error": "In our tests on 21 metals, its reflectance near 633 nm missed the measured one by 4 percentage points in the median, but by 19 to 28 in copper, TiN and AuAl₂, and in an earlier test by 38 in VN."}, "notes": ["The spectrum is that of independent particles, without local fields or spin–orbit coupling. The free electrons' damping isn't calculated, but taken as 0.1 eV. The transitions between bands are smeared by 0.1 eV, and their lifetimes, which would smooth peaks and dips, are left out.", "A reflectance is a flat surface's at normal incidence, and the colour is that of its mirror reflection in daylight. They and ε are means over polarisations. The film is free-standing and has that mean ε, and the sunlight is AM1.5G. The sphere is far smaller than the wavelength, and a value for a range is a mean over photon energy.", "The lowest plasmon is taken as the first energy at which ε₁ rises through zero with an ε₂ under 2, or under 5 if that zero is sharp. The strongest peak of energy loss can lie far higher. Over 8 eV ε₁ often grazes zero, so the plasmon can be many eV wide, and another zero could have counted. Its energy hasn't been tested against measurement."], "values": {"unscreened_plasma_energy_of_free_electrons_eV": 3.04, "least_unscreened_plasma_energy_over_polarisations_eV": 2.6, "polarisation_of_plasmon_and_onset": "along a", "lowest_plasmon_eV": 19.9, "interband_onset_eV": null, "reflectance_percent": {"450 nm": 51, "550 nm": 52, "633 nm": 52, "650 nm": 52}, "permittivity_at_633_nm": {"ε1": 7.5, "ε2": 23}, "interband_ε2": {"0.5 eV": 73, "0.75 eV": 44, "1 eV": 33, "1.25 eV": 25, "1.5 eV": 22, "2 eV": 23, "3 eV": 20, "5 eV": 9.9}, "colour_CIELAB": {"L*": 77, "a*": 0, "b*": 1, "C*": 1}, "sunlight_absorbed_by_an_opaque_piece_percent": 45, "daylight_through_a_10_nm_film_percent": 20, "width_of_hyperbolic_range_eV": 0.0, "absorption_of_a_small_sphere_in_water_um2_per_um3": {"400 to 700 nm": 11, "700 to 1350 nm": 5.0}, "mean_interband_ε2_from_800_to_2500_nm": 36}, "structure": {"cell": {"a": 7.028, "b": 3.574, "c": 8.343}, "sites": [["Zr", "4c", 0.0485, 0.25, 0.1676], ["Mo", "4c", 0.1277, 0.25, 0.5598], ["Ge", "4c", 0.2509, 0.25, 0.8615]], "relaxed_in": "r²SCAN", "starting_structure": "a calculated one from the Materials Project"}, "ground_state": {"method": "r²SCAN", "program": "dft", "energy_above_hull_meV_per_atom": 0, "magnetic_order": "none"}, "notes_on_the_results": {"notes": ["The free electrons' plasma energy is 3.04 eV (3.4 along a, 2.6 along b and 3.1 along c). The plasmon is given for light polarised along a, where the crystal conducts best. That polarisation's ε₁ first rises through zero at 1.30 eV, but with an ε₂ of 25 that is too damped to count as a plasmon. The lowest zero that is sharp, or has little loss, is the plasmon at 19.90 eV.", "For light polarised along a, the ε₂ of the transitions between bands is already over 1 at 0.3 eV, the lowest energy that is looked at, so no onset is given. A clear window, in which it stays under 1 just above the plasmon, is looked for only where the plasmon lies under 5 eV.", "The absorption of a small sphere of it in water has no strong, clear peak between 0.5 and 5 eV, but rises to 54 μm² per μm³ by 5 eV. The sphere's plasmon needs ε₁ near −3.5 and a small ε₂.", "From 3.27 eV to 4.10 eV, ε₁ is negative for one polarisation and positive for another, and that is the widest of several such stretches. But to count as hyperbolic it has to be larger in size than ε₂ in both, and no such range is 0.05 eV wide. Within that stretch it comes nearest at 3.64 eV, where ε is 1.0 + 15i along a, −4.7 + 18i along b and 2.3 + 14i along c."]}, "run_times": {"this_property": ["r²SCAN single point with independent-particle optics (12 atoms, 288 k-points, 102 empty bands): 41 min on 4 vCPUs (AMD EPYC)."]}}